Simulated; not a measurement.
{"formula": "YPtGe", "space_group": "Pnma", "property": "Raman spectrum", "method": {"name": "harmonic modes at Γ, from force constants by perturbation theory in r²SCAN", "program": "The DFT code, with our own scripts for the modes and their symmetries", "known_error": "In our tests on 8 metals, half of 23 measured Raman lines were met within 2.1%, but three were 13 to 15% off."}, "notes": ["Only a few kinds of bond are examined in naming a mode's motion, so it may also stretch others.", "The lines' areas aren't calculated.", "The k-points can move a metal's low modes far: in our tests a denser mesh raised one by half in one metal, and made a large imaginary one real in another.", "The values leave out spin–orbit coupling."], "caution": "Some of these results are doubtful; see the notes after them.", "values": {"lines_allowed_by_symmetry": 18, "strongest_line_cm-1": null, "strongest_line_percent_of_area": null, "strongest_line_efficiency_1e-9_per_cm_per_sr": null, "total_efficiency_1e-9_per_cm_per_sr": null, "lines": [{"frequency_cm-1": 80, "symmetry": "B3g", "kinetic_energy_and_motion": "Pt 85%, Ge 15%"}, {"frequency_cm-1": 80, "symmetry": "Ag", "kinetic_energy_and_motion": "Pt 94%"}, {"frequency_cm-1": 82, "symmetry": "Ag", "kinetic_energy_and_motion": "Pt 82%, Ge 16%"}, {"frequency_cm-1": 83, "symmetry": "B1g", "kinetic_energy_and_motion": "Pt 86%"}, {"frequency_cm-1": 85, "symmetry": "B2g", "kinetic_energy_and_motion": "Pt 91%"}, {"frequency_cm-1": 100, "symmetry": "B2g", "kinetic_energy_and_motion": "Pt 92%"}, {"frequency_cm-1": 104, "symmetry": "Ag", "kinetic_energy_and_motion": "Ge 54%, Y 43%"}, {"frequency_cm-1": 117, "symmetry": "Ag", "kinetic_energy_and_motion": "Y 94%"}, {"frequency_cm-1": 125, "symmetry": "B1g", "kinetic_energy_and_motion": "Y 82%"}, {"frequency_cm-1": 129, "symmetry": "B2g", "kinetic_energy_and_motion": "Y 54%, Ge 38%"}, {"frequency_cm-1": 134, "symmetry": "B3g", "kinetic_energy_and_motion": "Y 95%"}, {"frequency_cm-1": 151, "symmetry": "B2g", "kinetic_energy_and_motion": "Ge 86%; stretches Pt–Ge"}, {"frequency_cm-1": 168, "symmetry": "B2g", "kinetic_energy_and_motion": "Y 88%"}, {"frequency_cm-1": 178, "symmetry": "Ag", "kinetic_energy_and_motion": "Ge 46%, Y 45%; stretches Pt–Ge"}, {"frequency_cm-1": 195, "symmetry": "Ag", "kinetic_energy_and_motion": "Ge 75%; stretches Pt–Ge"}, {"frequency_cm-1": 214, "symmetry": "B3g", "kinetic_energy_and_motion": "Ge 81%; stretches Pt–Ge"}, {"frequency_cm-1": 221, "symmetry": "B2g", "kinetic_energy_and_motion": "Ge 63%, Y 37%; stretches Pt–Ge"}, {"frequency_cm-1": 236, "symmetry": "B1g", "kinetic_energy_and_motion": "Ge 75%, Y 17%; stretches Pt–Ge"}], "optical_modes_by_where_symmetry_allows_them": {"Raman": "6Ag + 3B1g + 6B2g + 3B3g", "infrared": "5B1u + 2B2u + 5B3u", "neither Raman nor infrared": "3Au"}}, "structure": {"cell": {"a": 7.041, "b": 4.354, "c": 7.584}, "sites": [["Y", "4c", 0.0029, 0.25, 0.2045], ["Pt", "4c", 0.2961, 0.25, 0.9164], ["Ge", "4c", 0.1898, 0.25, 0.5889]], "relaxed_in": "r²SCAN", "starting_structure": "a calculated one from the Materials Project"}, "ground_state": {"method": "r²SCAN", "program": "dft", "energy_above_hull_meV_per_atom": 0, "magnetic_order": "none"}, "notes_on_the_results": {"notes": ["In r²SCAN the crystal has no gap, so any laser would be in resonance.", "A separate calculation of its harmonic spectrum, by frozen waves, found no imaginary mode at its own wavevectors."]}, "run_times": {"this_property": ["r²SCAN DFPT Γ-point phonons with their ground state (12 atoms, 400 k-points): 19 min on 16 vCPUs (AMD EPYC)."]}}